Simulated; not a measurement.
{"material": "amorphous Zn₅₄Ge₃₀Sn₁₆ oxide", "nominal_atomic_percent": {"Ge": 12.2, "O": 59.35, "Sn": 6.5, "Zn": 21.95}, "how_its_cells_were_made": "The learned potential PET-MAD-S 1.6 cooled 6 melts of about 100 atoms (starting temperature 2800 to 3700 K) at 62 to 81 K/ps, with its pressure corrected to DFT's, to 45% of their starting temperature, and then to 300 K in a few ps. VASP, in r²SCAN+rVV10 without spin, then relaxed each glass's atoms and volume at 0 K. Springs kept the hot anions from pairing. So fast a quench leaves more disorder than a real glass has, and the composition may really crystallise or unmix.", "cell": "Number 6 of 6. One cell's values scatter about the glass's.", "atoms_in_the_cell": {"Ge": 12, "O": 58, "Sn": 6, "Zn": 22}, "structure": {"method": "A learned potential's quench, last relaxed in r²SCAN+rVV10 by our DFT code.", "cubic_cell_side_angstrom": 10.793, "positions_angstrom": {"Ge": [[0.07, 7.56, 6.6], [4.15, 2.15, 9.59], [2.02, 2.96, 1.95], [2.72, 4.67, 5.86], [5.6, 9.56, 1.45], [8.2, 8.05, 2.38], [9.01, 3.27, 9.1], [0.1, 7.19, 3.56], [0.45, 5.95, 9.24], [4.91, 2.2, 5.19], [9.23, 0.62, 4.86], [8.37, 2.28, 1.36]], "O": [[6.12, 5.88, 3.94], [3.96, 9.69, 2.04], [2.24, 0.49, 4.74], [3.84, 0.46, 9.81], [9.64, 9.61, 8.75], [3.34, 2.97, 5.7], [0.86, 2.99, 0.7], [1.27, 3.11, 3.56], [10.24, 10.38, 3.88], [5.55, 2.88, 8.7], [8.08, 6.42, 1.74], [5.24, 5.47, 9.4], [9.2, 7.73, 3.8], [8.07, 4.81, 9.6], [6.18, 0.41, 1.3], [1.2, 8.5, 3.16], [0.32, 5.99, 2.29], [4.86, 0.94, 6.52], [1.19, 1.31, 7.29], [4.44, 8.28, 8.31], [6.64, 8.82, 2.78], [7.78, 2.56, 10.49], [3.64, 8.64, 5.16], [2.84, 3.22, 9.12], [7.02, 2.71, 2.4], [7.02, 5.6, 6.79], [6.15, 3.16, 5.98], [10.16, 1.94, 9.31], [6.88, 8.79, 5.85], [4.79, 3.31, 3.57], [6.77, 10.65, 8.26], [5.95, 4.94, 1.43], [10.05, 6.73, 10.23], [0.47, 6.6, 5.16], [0.97, 10.43, 0.58], [7.53, 7.88, 8.98], [3.0, 4.4, 1.74], [10.55, 4.39, 8.77], [9.16, 7.44, 6.94], [3.68, 5.49, 7.14], [5.04, 0.81, 4.0], [1.05, 6.74, 7.81], [3.1, 1.56, 1.88], [10.12, 2.15, 5.03], [9.14, 10.71, 6.47], [8.24, 2.88, 7.58], [9.51, 1.06, 1.55], [9.12, 8.95, 1.23], [5.71, 8.84, 10.71], [3.12, 5.64, 4.5], [3.67, 6.9, 2.09], [4.89, 2.76, 0.33], [1.92, 5.86, 10.19], [9.13, 3.91, 1.77], [7.64, 0.86, 4.31], [0.78, 9.14, 6.49], [1.17, 4.02, 6.3], [8.7, 4.58, 4.35]], "Sn": [[1.35, 2.1, 5.46], [8.04, 9.3, 7.5], [5.11, 1.82, 2.21], [6.29, 4.08, 10.41], [7.43, 4.79, 2.83], [4.39, 5.26, 2.96]], "Zn": [[2.07, 6.11, 1.32], [6.48, 10.19, 4.58], [3.79, 7.61, 6.72], [1.04, 2.82, 8.48], [10.76, 10.72, 7.71], [0.15, 1.28, 0.13], [6.64, 1.59, 7.49], [2.8, 10.66, 0.8], [6.82, 6.95, 5.44], [5.5, 4.54, 7.35], [5.12, 9.96, 8.98], [10.56, 10.11, 2.01], [8.16, 6.23, 8.23], [5.67, 7.36, 9.47], [1.1, 9.76, 4.71], [10.22, 3.65, 3.61], [9.7, 5.6, 0.93], [3.78, 10.46, 5.63], [9.1, 8.52, 10.17], [7.99, 3.96, 5.99], [3.34, 5.15, 9.15], [3.26, 8.31, 3.3]]}}, "density": {"method": "The volume that VASP's r²SCAN+rVV10 gave after the learned potential's quench.", "known_error": "It was 4% from the measured density (root mean square) in 45 oxide glasses and dense films.", "g_per_cm3": 5.22}, "thermal_conductivity": {"method": "Calculated by the harmonic theory of Allen and Feldman, in r²SCAN+rVV10 without spin, by our plane-wave PAW DFT code. That relaxed the cell's atoms again at its volume, to 0.003 eV/Å, and found its force constants by perturbation theory, at 500 eV and Γ. They were interpolated to 4×4×4 wavevectors, with the long-ranged forces of the Born charges. A mode's diffusivity sums its couplings to the others by the heat flux, and we gave that sum's delta function a Gaussian's standard deviation of 1 meV, which is four spacings of the lower half of the modes. The modes have Bose–Einstein statistics, and the structure is frozen at every temperature. Anharmonicity, the long free paths of sound waves, any electrons' heat and a film's interfaces are left out.", "known_error": "It usually reads low, and it failed its check on films. For about 55 bulk oxide glasses at room temperature, it gave a median 0.8 of the measured value, and 0.65 to 1.1 for eight in ten. About a quarter of those were measured as diffusivities, which we multiplied by our own heat capacities. For 19 oxide and nitride films the median was 0.8 too, but that range was 0.5 to 1.6, and it predicted the changes between one laboratory's films no better than assuming none. In–Zn and In–Ga–Zn oxides read 0.45 to 0.75, and no oxide of Hf or Zr could be checked. Other temperatures are nearly unchecked, and the cold values can be much lower still, as Si₃N₄'s was at 100 K.", "at_300_k_w_per_m_k": 0.642, "along_x_y_and_z_at_300_k_w_per_m_k": [0.667, 0.622, 0.637], "by_temperature_w_per_m_k": {"100 K": 0.395, "150 K": 0.498, "200 K": 0.565, "250 K": 0.611, "300 K": 0.642, "400 K": 0.682, "500 K": 0.703, "600 K": 0.716}}, "dielectric_response": {"method": "Perturbation theory in r²SCAN+rVV10 by our DFT code, on a shifted 2×2×2 mesh, with the ions' part from the harmonic modes at Γ. One soft mode can dominate that part in a cell.", "known_error": "These weren't themselves checked against measurements. In 356 oxide cells both constants were a median 2% above those of a method in VASP, whose static constant erred by about 25% against measured oxides. That one was 1.6 to 1.8 times too high for five of nine films with much La or Zr, and only 0.4 to 0.6 of the four highest measured constants, those of Nb₂O₅, SrTa₂O₆, LaLuO₃ and a bismuth borate.", "electronic_dielectric_constant": 3.66, "static_dielectric_constant": 10.9, "mean_born_charges_e": {"Ge": 3.3, "O": -1.89, "Sn": 3.9, "Zn": 2.13}}, "run_times": ["r²SCAN+rVV10 relaxation, perturbation theory with a field and Allen–Feldman sums in our DFT code (98 atoms): 705 s on 16 vCPUs (AMD EPYC)."]}